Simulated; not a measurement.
{"formula": "NdTeCl", "space_group": "P4/nmm", "property": "electronic permittivity and Born charges", "method": {"name": "HSE06 perturbation theory, with the ions held, on the structure from r²SCAN+rVV10", "program": "our DFT code", "known_error": "In our tests of HSE06 on 19 crystals without moments, the electronic permittivity was typically 2% from the measured one, and at worst 35% too low, but no tested crystal had 4f in the core."}, "notes": ["The indices and the reflectance, at normal incidence, hold well below the gap and above the vibrations, and the polarisability is by Clausius and Mossotti's relation. A single permittivity is a mean over directions, and the single index and the reflectance follow from the mean electronic permittivity. The principal indices are listed lowest first, and the birefringence is their spread.", "Tensors have x along a and y in the plane of a and b, and a Born tensor is that of the atom at its site's listed position, with a row for each direction of the field.", "The structure's stability wasn't tested in HSE06.", "The values leave out spin–orbit coupling.", "The remaining notes are on the crystal's structure and ground state.", "Nd is calculated as trivalent, with its 4f electrons held in the core, so their moment and levels are left out. Its PAW file is pslibrary's, regenerated with an added f projector that was set by agreement with VASP.", "With spin–orbit coupling a gap in r²SCAN+rVV10 is usually too narrow, so it needn't be nearer the real one than the gap without.", "The ground state's values with spin–orbit coupling are our DFT code's without it, plus the changes that VASP finds in r²SCAN, since our DFT code can't add it with our PAW files that hold 4f electrons in the core."], "caution": "Some of these results are doubtful; see the notes after them.", "values": {"electronic_permittivity": 7.78, "refractive_index": 2.79, "principal_refractive_indices": [2.603, 2.879, 2.879], "birefringence": 0.276, "reflectance_below_the_gap": 0.223, "electronic_polarisability_Å3_per_formula_unit": 13.4, "electronic_permittivity_tensor": [[8.29, 0, 0], [0, 8.29, 0], [0, 0, 6.77]], "born_charges_e": [{"site": "Nd", "mean": 4.05, "tensor": [[4.16, 0, 0], [0, 4.16, 0], [0, 0, 3.85]]}, {"site": "Te", "mean": -2.36, "tensor": [[-2.81, 0, 0], [0, -2.81, 0], [0, 0, -1.45]]}, {"site": "Cl", "mean": -1.7, "tensor": [[-1.35, 0, 0], [0, -1.35, 0], [0, 0, -2.4]]}]}, "structure": {"origin_choice": 2, "cell": {"a": 4.453, "c": 8.188}, "sites": [["Nd", "2c", 0.25, 0.25, 0.2393], ["Te", "2c", 0.25, 0.25, 0.6357], ["Cl", "2a", 0.75, 0.25, 0]], "relaxed_in": "r²SCAN+rVV10", "starting_structure": "a calculated one from the Materials Project"}, "ground_state": {"method": "r²SCAN+rVV10", "program": "our DFT code", "energy_above_hull_meV_per_atom": 0, "magnetic_order_without_4f_moments": "none"}, "notes_on_the_results": {"notes": ["Where the gap without exact exchange is narrow or closed, as it is here, HSE06's electronic permittivity can be far off.", "The remaining notes are on the crystal's structure and ground state.", "The ground state's band edges weren't searched for again with spin–orbit coupling, so its gap with that may be too wide.", "At its size, the gap in r²SCAN+rVV10 is typically 20 to 40% too narrow, by our tests, and can be under half the real one."]}, "run_times": {"this_property": ["Our DFT code, HSE06 single point (6 atoms, 75 k-points): 32 s on 16 vCPUs (AMD EPYC).", "Our DFT code, HSE06 DFPT permittivity and Born charges with their ground state (6 atoms, 75 k-points, 600-point k-mesh for the field's response in a reduced basis, 1,568-point k-mesh for the sum of the electric susceptibility, 18-point k-mesh for the exact exchange in that response): 7.1 min on 32 vCPUs (Intel Xeon).", "Together these used 3.9 vCPU-hours."]}}